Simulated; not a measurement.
{"formula": "BaSn2O2(OH)2", "space_group": "P2_1/m", "property": "effective masses", "method": {"name": "r²SCAN+rVV10 without spin–orbit coupling or phonons, as the bare bands' conductivity masses, averaged over each edge's carriers at 300 K", "program": "The DFT code and BoltzTraP2 26.3.1", "known_error": "In our tests against HSE06 with spin–orbit coupling, r²SCAN's mean masses were 8% off for the electrons of 12 semiconductors and 13% off for the holes of nine, which were mostly too light."}, "notes": ["The layers lie in the ab plane.", "A carrier's mass is the harmonic mean over directions.", "The distance to the next band is the least at one k-point, among the states within 0.1 eV of the edge.", "Coordinates of k are in the reciprocal axes of the conventional cell.", "The remaining notes are on the crystal's structure and ground state.", "The gap in r²SCAN+rVV10 is typically 20 to 30% too narrow, by our tests."], "values": {"electron_mass_mₑ": 0.81, "electron_masses_by_direction_mₑ": {"at 3° from the normal to the bc plane": 0.56, "along b": 0.97, "at 3° from c": 1.1}, "electron_mass_within_layers_mₑ": 0.73, "electron_density_of_states_mass_mₑ": 1.3, "effective_density_of_conduction_states_at_300_K_per_cm3": 3.8e+19, "conduction_bottom_at": "near k = (0, 0.36, 0.49)", "distance_to_the_next_conduction_band_eV": 0.0, "hole_mass_mₑ": 1.9, "hole_masses_by_direction_mₑ": {"along b": 1.2, "normal to the bc plane": 1.6, "along c": 6.8}, "hole_mass_within_layers_mₑ": 1.4, "hole_density_of_states_mass_mₑ": 2.8, "effective_density_of_valence_states_at_300_K_per_cm3": 1.2e+20, "valence_top_at": "Γ", "distance_to_the_next_valence_band_eV": 0.55}, "structure": {"cell": {"a": 7.181, "b": 5.731, "c": 7.514, "beta": 108.46}, "sites": [["Ba", "2e", 0.191, 0.25, 0.4351], ["Sn", "2e", 0.0873, 0.25, 0.8927], ["Sn", "2e", 0.6475, 0.25, 0.1425], ["O", "2e", 0.5289, 0.25, 0.3593], ["O", "2e", 0.7942, 0.25, 0.7081], ["O", "4f", 0.1466, 0.5013, 0.7247], ["H", "2e", 0.6348, 0.25, 0.4805], ["H", "2e", 0.7042, 0.25, 0.7808]], "relaxed_in": "r²SCAN+rVV10", "starting_structure": "a measured one from the Crystallography Open Database"}, "ground_state": {"method": "r²SCAN+rVV10", "program": "dft", "energy_above_hull_meV_per_atom": 30, "magnetic_order": "none"}, "notes_on_the_results": {"notes": ["The remaining notes are on the crystal's structure and ground state.", "The crystal's relaxation began in space group P2_1 with 18 atoms in the primitive cell, and ended within 0.03 Å of the higher symmetry of space group P2_1/m."]}, "run_times": {"this_property": ["r²SCAN+rVV10 single point with band energies, 6 runs (18 atoms, 36 k-points): from 12 s (bands at 56 k-points) to 32 s (bands at 289 k-points) on 16 vCPUs (AMD EPYC), summing to 2.3 min.", "r²SCAN+rVV10 single point with band energies (18 atoms, 36 k-points, bands at 2 k-points): 29 s on 4 vCPUs (AMD EPYC).", "BoltzTraP2, band interpolation and Boltzmann transport (18 atoms, 4 bands, 730 irreducible k-points): 32 s on 4 vCPUs (AMD EPYC).", "Together these used 41 vCPU-minutes."]}}